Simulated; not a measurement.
{"formula": "TiFeCuSn", "space_group": "F-43m", "property": "Bader charges", "method": {"name": "r²SCAN, with Bader's analysis of the density", "program": "our DFT code", "known_error": "In our tests on over 100 crystals, our DFT code's and VASP's mean charges of an element differed by 0.01 e in the median, and by about 0.3 e at most, in perchlorates, where our DFT code's match a calculation with all the electrons."}, "notes": ["A Bader charge is not an oxidation state: in a salt it's usually smaller, and in an alloy it also counts how the atoms share the space.", "Our own script averages the atoms' charges, and gives any maximum of the density on a bond between two like atoms of a non-metal or metalloid to those atoms.", "Electrons between the atoms, as in an electride, count as an atom's unless the density has a maximum there.", "The values leave out spin–orbit coupling.", "The remaining notes are on the crystal's structure and ground state.", "r²SCAN puts the magnetic metals Cr, Fe and Co too low in energy beside many of their compounds, so one that has been made can seem unstable, most of all where that element is among its competing phases.", "A non-collinear magnetic order, of which none was calculated, may be lower.", "r²SCAN can give a metal moments that are too large, or that the real one lacks, and can choose the wrong order."], "values": {"mean_charges_e": {"Ti": 1.22, "Fe": -0.53, "Cu": -0.47, "Sn": -0.22}, "mean_basin_volumes_Å3": {"Ti": 10.8, "Fe": 15.0, "Cu": 14.1, "Sn": 19.3}}, "structure": {"cell": {"a": 6.185}, "sites": [["Ti", "4a", 0, 0, 0], ["Fe", "4c", 0.25, 0.25, 0.25], ["Cu", "4d", 0.75, 0.75, 0.75], ["Sn", "4b", 0.5, 0.5, 0.5]], "relaxed_in": "r²SCAN", "starting_structure": "a calculated one from the Open Quantum Materials Database"}, "ground_state": {"method": "r²SCAN", "program": "our DFT code", "energy_above_hull_meV_per_atom": 63, "magnetic_order": "antiferromagnetic"}, "run_times": {"this_property": ["Our DFT code, r²SCAN single point with Bader charges (8 atoms, 2,048 k-points, spin-polarised): 2.2 min on 16 vCPUs (Intel Xeon)."]}}